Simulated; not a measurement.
{"formula": "Ba2OSe", "space_group": "Pmn2_1", "property": "band gap", "method": {"name": "HSE06, without phonons or spin–orbit coupling, but for the values that name the coupling", "program": "dft", "known_error": "In our tests on 150 semiconductors to which it gave 1 to 4 eV, HSE06 missed the measured gap by 0.3 eV on average, and was up to about 1 eV too narrow in ionic ones."}, "caution": "The crystal's structure or ground state is in some doubt; see the notes after the results.", "structure": {"cell": {"a": 4.107, "b": 8.483, "c": 6.553}, "sites": [["Ba", "2a", 0, 0.07, 0], ["Ba", "2a", 0, 0.6508, 0.0856], ["O", "2a", 0, 0.1251, 0.6207], ["Se", "2a", 0, 0.6479, 0.5933]], "relaxed_in": "r²SCAN+rVV10", "starting_structure": "a calculated one from the Open Quantum Materials Database"}, "values": {"band_gap_eV": 2.9, "gap_type": "direct", "valence_top_at": "Γ", "conduction_bottom_at": "Γ", "least_direct_gap_eV": 2.9, "band_gap_with_spin_orbit_eV": 2.87}, "ground_state": {"method": "r²SCAN+rVV10", "program": "dft", "energy_above_hull_meV_per_atom": 104, "band_gap_eV": 2.3, "magnetic_order": "none"}, "notes_on_the_results": {"notes": ["The gap with spin–orbit coupling is HSE06's, less the 0.03 eV that the coupling takes from the gap in r²SCAN on this structure.", "The remaining notes are on the crystal's structure and ground state.", "Another structure of this formula, one built by analogy with a form of Ba₂OTe, in space group P4/nmm, lies 75 meV per atom below the crystal."]}, "run_times": {"this_property": ["HSE06 single point with band energies (8 atoms, 54 k-points, bands at 8 k-points): 26 s on 16 vCPUs (Intel Xeon).", "r²SCAN single point, 2 runs (8 atoms): 15 s (54 k-points) and 27 s (168 k-points) on 4 vCPUs (Intel Xeon).", "r²SCAN single point with band energies, 2 runs (8 atoms, 54 k-points): 15 s (bands at 4 k-points) and 45 s (bands at 84 k-points) on 4 vCPUs (Intel Xeon).", "r²SCAN+SOC single point with band energies (8 atoms, 54 k-points, with a search for the band edges over many further k-points): 33 s on 16 vCPUs (Intel Xeon).", "Together these used 23 vCPU-minutes.", "Of these, the runs added for a study of the band edges with spin–orbit coupling (methods run: r²SCAN, r²SCAN+SOC) used 16 vCPU-minutes.", "A calculation may also rest on runs that weren't added for it."]}}